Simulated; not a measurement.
{"title": "On HfF₄(-111), one Hf atom takes 3 CH₃ in exchange for the surface's halide", "sort": "ligand exchange", "process": "A model of a step in thermal atomic layer etching. Materials and reagents are varied systematically, so this pair needn't be a known or workable etch.", "surface": "HfF₄(-111). The reacting atom is one of the top Hf atoms, chosen for its low coordination. It starts with 6 F as neighbours, of which 2 F are terminal.", "notation": "Each energy is that of its equation's right side less the left, so it's negative where energy is released. What isn't in square brackets is a gas.", "series": [{"series": "On fluorides and fluorinated surfaces, a metal atom takes 3 CH₃ in exchange for the surface's halide", "what_changes": "the surface", "here": "HfF₄(-111)"}, {"series": "On surfaces of HfF₄, a metal atom takes 3 CH₃ in exchange for the surface's halide", "what_changes": "the face or the site", "here": "HfF₄(-111)"}, {"series": "On HfF₄(-111), one Hf atom takes 3 of an anionic ligand in exchange for the surface's halide", "what_changes": "the ligand", "here": "CH₃"}, {"series": "On HfF₄(-111), one Hf atom takes one CH₃ after another", "what_changes": "their number", "here": 3}], "method": {"slab": "The slab was cut from the crystal, at r²SCAN+rVV10's lattice, as a stoichiometric and nonpolar one whose ending the learned potential PET-MAD chose. Both its sides were relaxed in r²SCAN+rVV10 before its lowest atoms were held. For this record DFT relaxed all but the 69 held atoms of the slab's 195 (Hf₃₉F₁₅₆), in a periodic cell of 12.51 by 15.25 Å at 111° (1.78 nm²) that is 35 Å high.", "dft": "Plane-wave PAW DFT in our DFT code, with a cutoff of 570 eV (around which the plane waves fade out), the Γ point alone, Gaussian smearing of 0.02 eV and a dipole correction. Each gas is one molecule in a box, at the same cutoff. Structures were converged on r²SCAN+rVV10's own forces, to 0.03 eV/Å unless a doubt says otherwise, by our optimiser, in which a learned potential only chooses the next point. Each energy is then a single point with a search for lower electronic states, magnetic ones included. The values in HSE06-D3(BJ), rev-vdW-DF2, RPBE and ωB97M-V are such single points on r²SCAN+rVV10's structures, and not those methods' own minima or saddles. RPBE has no dispersion term, so can put a state that dispersion binds, as it does a large adsorbed molecule, far too high.", "search": "Each changed surface was searched with the potential PET-MAD-S 1.6, learned from r²SCAN without spin, with D3(BJ) added, in 432 to 480 relaxations from random starts, short hot dynamics, ligands placed anew and hops of anions. Only forms in which every ligand is whole and bonded to the reacting atom, and no other metal atom has moved by over 1.6 Å, were counted. Those counts include a deeper search, from new starts and with more moves of anions, for the surface with 2 CH₃ on its Hf atom and 2 F fewer, the surface with 3 CH₃ on its Hf atom and 3 F fewer and the surface without its Hf atom and 4 F. The vacancy was also searched without the limit on moves, which gained 0.1 eV at most. More starts were then made from these states' forms and their relatives' (with other ligands, or more or fewer, on this slab or a like one), and most were first relaxed and ranked with a second learned potential. Such a start led DFT to the given form of [the surface with 3 CH₃ on its Hf atom and 3 F fewer]. This record's counts and times leave out that ranking, and the starts that weren't kept. Molecules' shapes and spins were searched with the learned potential OrbMol-v2. DFT relaxed the lowest one or few of each, and its own lowest is given. A lower form may exist.", "crystal": "The bulk crystal is HfF₄ in the space group C2/c, relaxed in r²SCAN+rVV10, with a 3×3×4 mesh of k-points."}, "known_errors": ["This sort missed our check against the temperatures at which chlorosilanes and TiCl₄ begin to etch fluoride powders, which tests only an order. Over 17 cases, the energy of an atom's whole removal from one flat face in r²SCAN+rVV10 put 28 of 38 like pairs (74%) in the measured order, where the mark was 75% and chance gives 50%. Those cases rest on seven slabs, and no other ligand or sort of surface was tested.", "A search with twice the effort and another seed led DFT to a form of one of the changed surfaces over 0.1 eV lower in 11 of 46 repeated cases (by up to 1.33 eV). Those repeats were made without any deeper search. On halides, slabs with 1.5 to 2.1 times the atoms changed 12 cases' energies by 0.076 eV on average (2.1% of their mean size), and by at most 0.22. VASP, on the same structures and where it found the same total moments, changed 26 cases' energies by 0.035 eV on average (1.3% of their mean size), and by at most 0.18. A finer k-mesh changed 24 cases' energies by 0.007 eV on average (0.2% of their mean size), and by at most 0.08.", "With two or more ligands on the atom, one search alone can miss a far lower form. ", "Molecules and crystals passed our check of the changes between like cases, against measured or tabulated enthalpies, which include the vibrations that these energies lack. r²SCAN+rVV10's mean errors, with their shares of the enthalpies' mean size, were 0.17 eV (5%) for 19 sublimations of halides, 0.10 eV (9%) for 13 gaseous dimers and adducts, 0.31 eV (33%) for 9 gas reactions that each exchange two to four F for Cl (half of it from InF₃ alone) and 0.33 eV (35%) for 4 reactions that form gaseous acetylacetonates. In the first two groups its values mostly lie above the enthalpies. On r²SCAN+rVV10's structures the four shares were 4, 8, 50 and 52% in HSE06-D3(BJ); 11, 10, 39 and 46% in rev-vdW-DF2; 43, 42, 41 and 53% in RPBE; 4, 5, 35 and 24% in ωB97M-V.", "Energies are electronic ones, extrapolated to no smearing, with no zero-point, thermal or entropy terms and no spin–orbit coupling. They hold for this slab and coverage, and the slab's size wasn't varied for this case.", "These are differences between minima. No barrier was calculated, nor any decomposition of the ligands, and each gas is the one written molecule, though some would condense or form larger ones."], "values": [{"quantity": "energy to take up the last ligand from its acid", "definition": "[the surface with 2 CH₃ on its Hf atom and 2 F fewer] + CH₄ → [the surface with 3 CH₃ on its Hf atom and 3 F fewer] + HF", "eV": {"r²SCAN+rVV10": 2.97, "HSE06-D3(BJ)": 2.82, "rev-vdW-DF2": 2.89, "RPBE": 3.11, "ωB97M-V": 2.96}, "agreement": "The 4 methods with dispersion agree on the sign, and span 0.15 eV, or 5% of r²SCAN+rVV10's value. RPBE, without dispersion, has the same sign as r²SCAN+rVV10."}, {"quantity": "energy for the atom to leave with its ligands", "definition": "[the surface with 3 CH₃ on its Hf atom and 3 F fewer] → [the surface without its Hf atom and 4 F] + HfF(CH₃)₃", "eV": {"r²SCAN+rVV10": 2.31, "HSE06-D3(BJ)": 2.23, "rev-vdW-DF2": 1.73, "ωB97M-V": 2.3}}, {"quantity": "energy for the atom to leave as its plain halide", "definition": "[the starting surface] → [the surface without its Hf atom and 4 F] + HfF₄", "eV": {"r²SCAN+rVV10": 2.96, "HSE06-D3(BJ)": 2.79, "rev-vdW-DF2": 2.35, "RPBE": 1.16, "ωB97M-V": 2.95}, "agreement": "The 4 methods with dispersion agree on the sign, and span 0.61 eV, or 21% of r²SCAN+rVV10's value. RPBE, without dispersion, has the same sign as r²SCAN+rVV10."}, {"quantity": "energy of the whole removal from this site", "definition": "[the starting surface] + 3 CH₄ → [the surface without its Hf atom and 4 F] + HfF(CH₃)₃ + 3 HF", "eV": {"r²SCAN+rVV10": 10.2, "HSE06-D3(BJ)": 9.65, "rev-vdW-DF2": 9.4, "RPBE": 8.17, "ωB97M-V": 9.97}, "agreement": "The 4 methods with dispersion agree on the sign, and span 0.80 eV, or 8% of r²SCAN+rVV10's value. RPBE, without dispersion, has the same sign as r²SCAN+rVV10."}, {"quantity": "energy of the whole removal from the bulk crystal", "definition": "[one Hf atom's share of the bulk crystal] + 3 CH₄ → HfF(CH₃)₃ + 3 HF", "eV": {"r²SCAN+rVV10": 9.96, "HSE06-D3(BJ)": 9.24, "rev-vdW-DF2": 9.03, "RPBE": 7.5, "ωB97M-V": 9.8}, "agreement": "The 4 methods with dispersion agree on the sign, and span 0.93 eV, or 9% of r²SCAN+rVV10's value. RPBE, without dispersion, has the same sign as r²SCAN+rVV10."}, {"quantity": "energy to take up the last ligand from another reagent", "definition": "[the surface with 2 CH₃ on its Hf atom and 2 F fewer] + Al(CH₃)₃ → [the surface with 3 CH₃ on its Hf atom and 3 F fewer] + AlF(CH₃)₂", "eV": {"r²SCAN+rVV10": 0.8, "HSE06-D3(BJ)": 0.78, "rev-vdW-DF2": 0.79, "ωB97M-V": 0.84}}, {"quantity": "energy of the whole removal from this site by that reagent", "definition": "[the starting surface] + 3 Al(CH₃)₃ → [the surface without its Hf atom and 4 F] + HfF(CH₃)₃ + 3 AlF(CH₃)₂", "eV": {"r²SCAN+rVV10": 3.69, "HSE06-D3(BJ)": 3.53, "rev-vdW-DF2": 3.09, "RPBE": 1.99, "ωB97M-V": 3.63}, "agreement": "The 4 methods with dispersion agree on the sign, and span 0.60 eV, or 16% of r²SCAN+rVV10's value. RPBE, without dispersion, has the same sign as r²SCAN+rVV10."}], "notes": ["In the search for the surface with 2 CH₃ on its Hf atom and 2 F fewer, the learned potential met a form 3.07 eV below its own lowest, in which a ligand broke up or bonded to another atom than a metal's, and which DFT didn't calculate. That potential is unreliable where electrons pass to such a metal: it put a hydride on ZrF₄ 2.2 eV lower with its H moved to an F, which in r²SCAN+rVV10 is 2.7 eV higher.", "With 2 CH₃, a form with a ligand on a neighbouring atom may lie lower.", "In the search for the surface with 3 CH₃ on its Hf atom and 3 F fewer, the learned potential met a form 3.00 eV below the given one, in which a ligand broke up or bonded to another atom than a metal's, and which DFT didn't calculate. That potential is unreliable where electrons pass to such a metal: it put a hydride on ZrF₄ 2.2 eV lower with its H moved to an F, which in r²SCAN+rVV10 is 2.7 eV higher.", "With 3 CH₃, a form with a ligand on a neighbouring atom may lie lower."], "states": {"about": "All of these are r²SCAN+rVV10's, unless a key names another method. An atom's number is its place in the cell, and a bonded neighbour is any atom within about 1.3 times the sum of the covalent radii. A slab's gap and edges are those of the whole thin slab at its k-points, surface states and underside included, so they aren't the material's own. Where a molecule has no bound empty level, its LUMO is a state of its box. The dipole is the whole cell's, and is positive where its positive end is on top. Numbers differ from state to state. Positions are those of the reacting atom, its ligands and their bonded neighbours, or of the atoms around a vacancy, with the vacuum along +z.", "each": [{"state": "the starting surface", "formula": "Hf₃₉F₁₅₆", "bonded_neighbours_Å": {"Hf13": "F174 1.88, F175 1.88, F153 2.07, F76 2.08, F77 2.09, F82 2.13"}, "bonds_that_tie_it_to_the_surface_Å": {"Hf13": [2.07, 2.08, 2.09, 2.13]}, "bader_charges_e": {"Hf13": 2.89}, "gap_eV": {"r²SCAN+rVV10": 6.02, "HSE06-D3(BJ)": 7.61}, "band_edges_from_the_vacuum_eV": {"r²SCAN+rVV10": {"highest_filled": -10.51, "lowest_empty": -4.49}, "HSE06-D3(BJ)": {"highest_filled": -11.7, "lowest_empty": -4.09}}, "dipole_e_Å": -0.11, "positions_Å": "Hf13 6.33 10.29 19.48; F76 5.63 12.05 18.63; F77 7.32 10.35 17.64; F82 4.81 9.64 18.13; F153 6.89 8.31 19.21; F174 7.81 11.00 20.38; F175 5.08 10.06 20.86"}, {"state": "the surface with 2 CH₃ on its Hf atom and 2 F fewer", "formula": "Hf₃₉C₂H₆F₁₅₄", "other_starts_relaxed_by_dft_lie_higher_by_eV": [0.21, 0.21, 0.21], "bonded_neighbours_Å": {"Hf13": "F152 2.06, F76 2.08, F77 2.13, F173 2.22, C198 2.17, C194 2.17"}, "bonds_that_tie_it_to_the_surface_Å": {"Hf13": [2.06, 2.08, 2.13, 2.22]}, "ligands'_bonds_to_metal_atoms_Å": ["CH₃: C194–Hf13 2.17", "CH₃: C198–Hf13 2.17"], "rise_from_its_starting_place_Å": 0.04, "bader_charges_e": {"Hf13": 2.65, "C194": -0.57, "C198": -0.59, "sum over the ligands": -1.06}, "gap_eV": {"r²SCAN+rVV10": 3.14, "HSE06-D3(BJ)": 4.22}, "dipole_e_Å": 0.21}, {"state": "the surface with 3 CH₃ on its Hf atom and 3 F fewer", "formula": "Hf₃₉C₃H₉F₁₅₃", "other_starts_relaxed_by_dft_lie_higher_by_eV": [0.1, 0.11, 0.21, 0.32], "bonded_neighbours_Å": {"Hf13": "F76 2.07, F77 2.19, F82 2.30, C193 2.17, C197 2.17, C201 2.33"}, "bonds_that_tie_it_to_the_surface_Å": {"Hf13": [2.07, 2.19, 2.3]}, "ligands'_bonds_to_metal_atoms_Å": ["CH₃: C193–Hf13 2.17", "CH₃: C197–Hf13 2.17", "CH₃: C201–Hf13 2.33, C201–Hf36 2.44"], "rise_from_its_starting_place_Å": 0.17, "bader_charges_e": {"Hf13": 2.55, "C193": -0.59, "C197": -0.57, "C201": -0.65, "sum over the ligands": -1.56}, "gap_eV": {"r²SCAN+rVV10": 3.12, "HSE06-D3(BJ)": 4.19}, "band_edges_from_the_vacuum_eV": {"r²SCAN+rVV10": {"highest_filled": -7.17, "lowest_empty": -4.04}, "HSE06-D3(BJ)": {"highest_filled": -7.83, "lowest_empty": -3.63}}, "dipole_e_Å": 0.33, "positions_Å": "Hf13 6.33 10.59 19.65; Hf36 7.30 6.41 18.07; F76 5.57 12.20 18.60; F77 7.28 10.58 17.68; F82 4.86 9.67 18.14; C193 8.02 11.49 20.67; H194 8.97 11.09 20.27; H195 8.04 12.58 20.55; H196 8.01 11.29 21.75; C197 4.77 10.52 21.17; H198 4.66 11.52 21.59; H199 5.07 9.86 22.00; H200 3.78 10.19 20.84; C201 6.97 8.36 19.50; H202 7.81 8.15 20.16; H203 6.00 7.93 19.72; H204 7.21 8.69 18.49"}, {"state": "CH₄", "formula": "CH₄", "bonded_neighbours_Å": {"H1": "C2 1.09"}, "bader_charges_e": {"H1": -0.01, "C2": 0.02}}, {"state": "HF", "formula": "HF", "bonded_neighbours_Å": {"H1": "F2 0.92"}, "bader_charges_e": {"H1": 0.72, "F2": -0.72}}, {"state": "the surface without its Hf atom and 4 F", "formula": "Hf₃₈F₁₅₂", "other_starts_relaxed_by_dft_lie_higher_by_eV": [0.0, 0.03, 0.03, 0.12], "bonded_neighbours_Å": {"F170": "Hf32 2.03, Hf9 2.42", "F75": "Hf35 2.17, Hf11 2.18", "Hf9": "8 F at 1.87 to 2.57", "Hf35": "F174 1.87, F149 2.04, F161 2.04, F155 2.13, F139 2.15, F75 2.17, F152 2.21", "Hf32": "F170 2.03, F152 2.04, F79 2.04, F80 2.07, F73 2.10, F154 2.11, F142 2.14", "F149": "Hf35 2.04, Hf20 2.21", "Hf20": "8 F at 1.90 to 2.27"}, "gap_eV": {"r²SCAN+rVV10": 6.05, "HSE06-D3(BJ)": 7.62}, "dipole_e_Å": 0.03, "positions_Å": "Hf9 4.80 12.93 17.19; Hf20 10.87 8.55 17.15; Hf32 4.08 8.89 16.50; Hf35 7.25 6.85 17.81; F75 7.18 8.93 17.17; F149 9.14 7.55 18.10; F170 4.79 10.53 17.47"}, {"state": "HfF(CH₃)₃", "formula": "HfC₃H₉F", "bonded_neighbours_Å": {"Hf1": "F2 1.89, C7 2.19, C3 2.19, C11 2.19"}, "bader_charges_e": {"Hf1": 2.38, "F2": -0.71, "C3": -0.55, "C7": -0.55, "C11": -0.55}, "homo_lumo_gap_eV": {"r²SCAN+rVV10": 5.31, "HSE06-D3(BJ)": 6.29}, "positions_Å": "Hf1 8.74 8.79 8.24; F2 8.76 8.20 6.45; C3 6.70 8.83 9.04; H4 6.03 9.46 8.46; H5 6.25 7.83 9.08; H6 6.71 9.22 10.07; C7 9.94 7.48 9.52; H8 9.94 7.86 10.55; H9 9.55 6.46 9.55; H10 10.98 7.41 9.20; C11 9.56 10.82 8.41; H12 10.61 10.87 8.11; H13 9.02 11.54 7.80; H14 9.50 11.16 9.45"}, {"state": "HfF₄", "formula": "HfF₄", "bonded_neighbours_Å": {"Hf1": "F5 1.89, F2 1.89, F4 1.89, F3 1.89"}, "bader_charges_e": {"Hf1": 2.78, "F5": -0.69}}, {"state": "Al(CH₃)₃", "formula": "AlC₃H₉", "bonded_neighbours_Å": {"Al1": "C2 1.95, C10 1.95, C6 1.95"}, "bader_charges_e": {"Al1": 2.35, "C10": -0.75}}, {"state": "AlF(CH₃)₂", "formula": "AlC₂H₆F", "bonded_neighbours_Å": {"Al1": "F2 1.66, C3 1.94, C7 1.94"}, "bader_charges_e": {"Al1": 2.41, "F2": -0.89, "C7": -0.77}}]}, "run_times": ["r²SCAN+rVV10 relaxation in our DFT code, with the learned potential PET-MAD choosing the steps, 20 runs (190 to 204 atoms): 114 to 1,067 s each on 16 vCPUs (AMD EPYC, AMD EPYC 9755, Intel Xeon).", "r²SCAN+rVV10 single point in our DFT code, with a search for lower electronic states, 20 runs (190 to 204 atoms): 252 to 1,776 s each on 16 vCPUs (AMD EPYC, AMD EPYC 9755, Intel Xeon).", "search for low forms with the learned potential PET-MAD and D3(BJ), 10 runs (190 to 204 atoms): 3,979 to 8,924 s each on 16 vCPUs (AMD EPYC).", "rev-vdW-DF2 single point in our DFT code, with a search for lower electronic states, 5 runs (190 to 204 atoms): 109 to 348 s each on 16 vCPUs (AMD EPYC, AMD EPYC 9755, Intel Xeon).", "RPBE single point in our DFT code, with a search for lower electronic states, 5 runs (190 to 204 atoms): 140 to 315 s each on 16 vCPUs (AMD EPYC 9755, Intel Xeon).", "HSE06-D3(BJ) single point in our DFT code, with a search for lower electronic states (195 atoms): 31 s on one H200.", "ωB97M-V single point in our DFT code, with a search for lower electronic states (195 atoms): 111 s on one H200.", "HSE06-D3(BJ) single point in our DFT code, with a search for lower electronic states, 4 runs (190 to 204 atoms): 33 to 43 s each on one H100.", "ωB97M-V single point in our DFT code, with a search for lower electronic states, 4 runs (190 to 204 atoms): 108 to 152 s each on one H100.", "search for a molecule's low forms with the learned potential OrbMol-v2, 6 runs (2 to 14 atoms): 12 to 26 s each on 8 vCPUs (AMD EPYC, Intel Xeon).", "r²SCAN+rVV10 relaxation of a molecule in our DFT code, with the learned potential OrbMol-v2 choosing the steps, 6 runs (2 to 14 atoms): 12 to 47 s each on 16 vCPUs (AMD EPYC).", "r²SCAN+rVV10 single point of a molecule in our DFT code, with a search for lower electronic states, 6 runs (2 to 14 atoms): 32 to 80 s each on 8 vCPUs (AMD EPYC).", "rev-vdW-DF2 single point of a molecule in our DFT code, with a search for lower electronic states, 6 runs (2 to 14 atoms): 18 to 84 s each on 8 vCPUs (AMD EPYC).", "RPBE single point of a molecule in our DFT code, with a search for lower electronic states, 6 runs (2 to 14 atoms): 9 to 50 s each on 8 vCPUs (AMD EPYC).", "HSE06-D3(BJ) single point of a molecule in our DFT code, with a search for lower electronic states, 4 runs (2 to 13 atoms): 19 to 41 s each on 8 vCPUs (AMD EPYC).", "ωB97M-V single point of a molecule in our DFT code, with a search for lower electronic states, 2 runs (2 to 5 atoms): 66 to 72 s each on 8 vCPUs (AMD EPYC).", "HSE06-D3(BJ) single point of a molecule in our DFT code, with a search for lower electronic states, 2 runs (5 to 14 atoms): 11 to 18 s each on one H200.", "ωB97M-V single point of a molecule in our DFT code, with a search for lower electronic states, 3 runs (10 to 14 atoms): 19 to 25 s each on one H200.", "ωB97M-V single point of a molecule in our DFT code, with a search for lower electronic states (5 atoms): 17 s on one H100.", "a run of our DFT code that needed more memory, 2 runs (10 to 13 atoms): 31 to 49 s each on 8 vCPUs (AMD EPYC).", "r²SCAN+rVV10 single point of the bulk crystal in our DFT code, with a search for lower electronic states (30 atoms): 32 s on 16 vCPUs (AMD EPYC).", "rev-vdW-DF2 single point of the bulk crystal in our DFT code, with a search for lower electronic states (30 atoms): 13 s on 16 vCPUs (AMD EPYC).", "RPBE single point of the bulk crystal in our DFT code, with a search for lower electronic states (30 atoms): 12 s on 16 vCPUs (AMD EPYC).", "HSE06-D3(BJ) single point of the bulk crystal in our DFT code, with a search for lower electronic states (30 atoms): 26 s on one H200.", "ωB97M-V single point of the bulk crystal in our DFT code, with a search for lower electronic states (30 atoms): 43 s on one H200."]}